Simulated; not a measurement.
{"formula": "Yb2Ru3Ga10", "space_group": "P4/mbm", "property": "plasma frequency and Fermi velocity", "method": {"name": "r²SCAN", "program": "The DFT code and BoltzTraP2 26.3.1", "known_error": "In our tests on 28 metals, its plasma frequencies missed the measured ones by 13% in the median and were mostly too high, most of all in the magnets Fe and FeSn, at 1.7 and 2.6 times the measured."}, "notes": ["BoltzTraP2 interpolated the bands from 2100 irreducible k-points. The sums over the Fermi surface are at 300 K, without spin–orbit coupling. The plasma frequency is Drude's, unscreened. All electrons are taken to have one mean free path λ, which isn't calculated. Correlations that make electrons heavier are left out.", "These are the figures of the magnetic order that is given, and can change much with that order.", "The remaining notes are on the crystal's structure and ground state.", "r²SCAN binds trivalent Yb too weakly, by about 0.6 eV for each Yb atom beyond its usual error, and divalent YbCl₂ by 0.4, in our tests against measurement. It also puts Yb's filled 4f levels too high, which narrows the gap of a compound of divalent Yb or closes it."], "caution": "The crystal's structure or ground state is in some doubt; see the notes after the results.", "values": {"plasma_frequency_eV": 1.44, "rms_fermi_velocity_1e5_m_per_s": 1.38, "resistivity_times_mean_free_path_1e-16_ohm_m2": 38.1, "lowest_plasma_frequency_eV": 1.36, "highest_plasma_frequency_eV": 1.48, "resistivity_times_mean_free_path_along_best_axis_1e-16_ohm_m2": 35.6, "resistivity_times_mean_free_path_along_worst_axis_1e-16_ohm_m2": 44.3}, "structure": {"cell": {"a": 8.807, "c": 6.37}, "sites": [["Yb", "4g", 0.1834, 0.6834, 0], ["Ru", "2a", 0, 0, 0], ["Ru", "4h", 0.1799, 0.6799, 0.5], ["Ga", "4f", 0, 0.5, 0.2883], ["Ga", "16l", 0.0599, 0.2063, 0.2927]], "relaxed_in": "r²SCAN", "starting_structure": "a measured one from the Crystallography Open Database"}, "ground_state": {"method": "r²SCAN", "program": "dft", "energy_above_hull_meV_per_atom": 14, "magnetic_order": "antiferromagnetic", "kind_of_order_is_decided_in_this_method": false}, "notes_on_the_results": {"notes": ["The plasma frequency is 1.48 eV in the ab plane and 1.36 along c, with a root mean square of 1.44. On their own k-mesh, these sums have 0.69 states per eV and atom at the Fermi level.", "The resistivity times λ is 35.6 × 10⁻¹⁶ Ω m² in the ab plane and 44.3 along c, with a harmonic mean of 38.1.", "The remaining notes are on the crystal's structure and ground state.", "The magnetic order is undecided, since the lowest states are too close to rank with confidence. DFT often gives a metal weak moments that the real one lacks, so this one's may not be real.", "Spin–orbit coupling takes the ground state's density of states at the Fermi level from 0.71 to 1.00 per eV per atom. So large a change may come from a sharp peak, and is then unreliable."]}, "run_times": {"this_property": ["r²SCAN single point with band energies, 47 runs (60 atoms, 100 k-points, spin-polarised): from 15 min (bands at 32 k-points) to 52 min (bands at 151 k-points) on 16 vCPUs (Intel Xeon), summing to 24 h.", "BoltzTraP2, band interpolation and Boltzmann transport, 7 runs (60 atoms, 70 bands): from 4 s (16 irreducible k-points) to 67 s (2,100 irreducible k-points) on 4 vCPUs (AMD EPYC), summing to 2.2 min.", "Together these used 385 vCPU-hours."]}}